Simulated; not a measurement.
{"formula": "Cs3U3SnSe8", "space_group": "R-3m", "property": "relaxed structure and formation energy", "method": {"name": "r²SCAN+rVV10", "program": "dft", "known_error": "On compounds of Pa to Cm in our tests, with or without rVV10, it missed over 50 measured formation enthalpies by 0.07 to 0.08 eV per atom and 147 volumes by 2.2% on average. Its competing phases and elements may have used any of our builds. Put on one zero, their energies agreed within 0.13 meV per atom in nine of ten, but about one magnetic run in fifty ended in another state."}, "notes": ["A learned potential took the relaxation's first steps, and DFT finished it. No distortion of lower symmetry was looked for, except any that an order of spins or orbitals brings, so the crystal may be unstable against one.", "The values with spin–orbit coupling rest on a further run, with no atom moved and the spins started along c. All the others leave it out. With Pa to Cm we haven't tested the coupling's effect on the formation energy against measurement, and it can differ much between functionals and between programs.", "The hull is built from a list of measured and predicted phases of these elements, in the same method. Most of those were relaxed by a learned potential and then loosely by DFT, which in a few left the potential's cell as it was.", "In our tests the cohesive energies of Th to Cm missed by up to 1 eV per atom.", "The states at the Fermi level are averaged over about 0.1 eV.", "A label such as Se1 counts that element's sites, in the structure's order.", "The formation energy is relative to bcc Cs, α-U, grey Sn and trigonal Se.", "Our list of phases has no other structure of this formula, so none was compared.", "A partly filled 5f shell has several states in r²SCAN, and a calculation can end in one that is up to 0.1 eV per atom above the lowest, with another gap and another ranking of the magnetic orders.", "The moments on uranium are the spins alone, without the orbital moment, which opposes the spin and is usually as large or larger. The real moments on uranium, and their order, may be quite different, or they may vanish.", "Uranium has no stable isotope, so this crystal is radioactive.", "r²SCAN puts the filled 5f levels of uranium too high and the empty ones too low, which can close a gap, and then makes its magnetic order unreliable.", "r²SCAN+rVV10 can give a metal moments that are too large, or that the real one lacks, and can choose the wrong order."], "caution": "Some of these results are doubtful; see the notes after them.", "values": {"formation_energy_eV_per_atom": -1.457, "energy_above_hull_meV_per_atom": 5, "cohesive_energy_eV_per_atom": 4.49, "band_gap_eV": 0.0, "states_at_fermi_level_per_eV_per_atom": 0.3, "unenhanced_sommerfeld_coefficient_mJ_per_K2_per_mol_of_atoms": 0.7, "density_g_per_cm3": 5.9, "volume_Å3_per_atom": 34.97, "magnetic_order": "ferromagnetic", "kind_of_order_is_decided_in_this_method": false, "net_moment_μB_per_formula_unit": 7.0, "formation_energy_with_spin_orbit_eV_per_atom": -1.451, "band_gap_with_spin_orbit_eV": 0.0, "states_at_fermi_level_with_spin_orbit_per_eV_per_atom": 0.32, "dimensions_of_bonding": 3, "is_polar": false, "nearest_neighbours_Å": {"U–Se": 2.86, "Sn–Se": 3.0, "Cs–Se": 3.58}, "neighbours": {"Cs": "6 Se (2 at 3.58 and 4 at 3.63 Å)", "U": "6 Se (4 at 2.86 and 2 at 2.91 Å) [USe₆ octahedron, angles 85 to 95°]", "Sn": "6 Se at 3.00 Å [SnSe₆ octahedron, angles 84 to 96°]", "Se1": "3 U at 2.91 Å and 3 Cs at 3.58 Å", "Se2": "2 U at 2.86 Å, 1 Sn at 3.00 Å and 2 Cs at 3.63 Å"}, "lowest_mixture_of_other_formulas": [{"formula": "Cs2U2Se5", "space_group": "Cmce", "share_of_atoms": 0.9, "formation_energy_eV_per_atom": -1.59, "structure_is_from": "Alexandria"}, {"formula": "SnSe", "space_group": "Pnma", "share_of_atoms": 0.067, "formation_energy_eV_per_atom": -0.478, "structure_is_from": "the Materials Project"}, {"formula": "Sn", "share_of_atoms": 0.033}], "energy_above_that_mixture_meV_per_atom": 5}, "structure": {"cell": {"a": 8.538, "c": 24.927}, "sites": [["Cs", "9d", 0.5, 0, 0.5], ["U", "9e", 0.5, 0, 0], ["Sn", "3a", 0, 0, 0], ["Se", "6c", 0, 0, 0.271], ["Se", "18h", 0.1592, 0.8408, 0.6049]], "relaxed_in": "r²SCAN+rVV10", "before_relaxation": {"source": "a calculated one from the Alexandria database", "space_group": "R-3m", "cell": {"a": 8.588, "c": 25.181}, "sites": [["Cs", "9d", 0.5, 0, 0.5], ["U", "9e", 0.5, 0, 0], ["Sn", "3a", 0, 0, 0], ["Se", "6c", 0, 0, 0.2717], ["Se", "18h", 0.1585, 0.8415, 0.6057]]}}, "notes_on_the_results": {"notes": ["Another state ties with parallel spins, which are shown by convention.", "Through its 6 Se, U shares edges with 4 U and 2 Sn. Through its 6 Se, Sn shares edges with 6 U. That count leaves out Cs.", "The magnetic order is undecided, since the lowest states are too close to rank with confidence."]}, "run_times": {"relaxation_and_ground_state": ["The learned potential PET-OMat, first guess at the structure, which DFT may not use (15 atoms): 8 s on 4 vCPUs (AMD EPYC).", "r²SCAN+rVV10 single point (15 atoms, 25 k-points, spin-polarised): 61 s on 4 vCPUs (Intel Xeon).", "r²SCAN+rVV10 single point, 8 runs: from 14 s (30 atoms, 49 k-points, spin-polarised, light settings) to 2.6 min (30 atoms, 54 k-points, spin-polarised, light settings) on 16 vCPUs (Intel Xeon), summing to 6.0 min.", "r²SCAN+rVV10 relaxation (15 atoms, 108 k-points, spin-polarised, 5 steps): 4.7 min on 16 vCPUs (Intel Xeon).", "r²SCAN+rVV10 single point, 3 runs (spin-polarised, light settings): from 76 s (15 atoms, 108 k-points) to 25 min (30 atoms, 64 k-points) on 16 vCPUs (Intel Xeon), summing to 32 min.", "r²SCAN+rVV10 single point (60 atoms, 64 k-points, spin-polarised, light settings): 9.8 min on 32 vCPUs (AMD EPYC).", "r²SCAN+rVV10 single point with band energies, 3 runs (15 atoms, 200 k-points, spin-polarised): from 49 s (bands at 19 k-points) to 65 s (bands at 20 k-points) on 16 vCPUs (Intel Xeon), summing to 2.9 min.", "r²SCAN+rVV10 single point with density of states (15 atoms, 50 k-points, 400-point k-mesh for the density of states, spin-polarised): 35 s on 16 vCPUs (Intel Xeon).", "r²SCAN+rVV10+SOC single point with density of states (15 atoms, 50 k-points, 400-point k-mesh for the density of states): 1.8 min on 16 vCPUs (Intel Xeon).", "Together these used 18 vCPU-hours."]}}